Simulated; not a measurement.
{"formula": "Pd3(AsO4)2", "space_group": "P-1", "property": "elastic stiffness", "method": {"name": "r²SCAN, from the stresses under strains of about 1% with the atoms relaxed, at 0 K", "program": "dft", "known_error": "In our tests of r²SCAN on semiconductors and insulators without moments, the bulk modulus was typically 6% from the measured one (167 crystals), and the shear modulus 4%, mostly too high (57)."}, "notes": ["The constants are the independent ones, in Voigt's notation, with x along a and y in the plane of a and b.", "The first three moduli are a polycrystal's, as Hill's means of Reuss's and Voigt's bounds, and they give the sound speeds and the Debye temperature. The hydrostatic bulk modulus is a single crystal's, in the limit of zero pressure. The minimum conductivity is Cahill's estimate of what vibrations alone would carry in the same solid fully disordered, at high temperature, and isn't the crystal's.", "An elastically stable crystal can still have unstable vibrations."], "caution": "Some of these results are doubtful; see the notes after them.", "structure": {"cell": {"a": 5.269, "b": 6.293, "c": 6.382, "alpha": 75.84, "beta": 88.47, "gamma": 64.9}, "sites": [["Pd", "1a", 0, 0, 0], ["Pd", "2i", 0.253, 0.182, 0.3327], ["As", "2i", 0.3353, 0.3143, 0.7938], ["O", "2i", 0.1392, 0.5908, 0.6369], ["O", "2i", 0.1648, 0.2322, 0.0152], ["O", "2i", 0.3542, 0.7026, 0.1326], ["O", "2i", 0.3597, 0.0973, 0.6572]], "relaxed_in": "r²SCAN", "starting_structure": "a calculated one from the Open Quantum Materials Database"}, "values": {"bulk_modulus_GPa": 47.7, "shear_modulus_GPa": 26.3, "young_modulus_GPa": 66.6, "poisson_ratio": 0.27, "elastically_stable": true, "elastic_constants_GPa": {"C11": 107, "C12": 45.6, "C13": 60.1, "C22": 107, "C23": 30.8, "C33": 122, "C44": 35.4, "C55": 27.5, "C66": 60.4, "C14": -17.0, "C15": 33.2, "C16": -37.8, "C24": -8.1, "C25": 15.0, "C26": -64.1, "C34": 21.3, "C35": 24.5, "C36": -9.5, "C45": -11.1, "C46": 13.9, "C56": -18.7}, "density_g_per_cm3": 5.36, "hydrostatic_bulk_modulus_GPa": 27.8, "bulk_modulus_bounds_GPa": [27.8, 67.7], "shear_modulus_bounds_GPa": [14.6, 38.0], "universal_anisotropy_index": 9.4, "bulk_over_shear_modulus": 1.81, "young_moduli_along_x_y_z_GPa": [45.2, 30.5, 43.7], "linear_compressibilities_along_x_y_z_per_TPa": [10.9, 23.0, 2.3], "longitudinal_sound_speed_km_per_s": 3.93, "transverse_sound_speed_km_per_s": 2.22, "mean_sound_speed_km_per_s": 2.46, "debye_temperature_K": 303, "minimum_lattice_thermal_conductivity_W_per_m_K": 0.79}, "ground_state": {"method": "r²SCAN", "program": "dft", "energy_above_hull_meV_per_atom": 72, "magnetic_order": "none"}, "notes_on_the_results": {"notes": ["The crystal is so anisotropic that its polycrystal's moduli are only a rough guide.", "The remaining notes are on the crystal's structure and ground state.", "In our tests on compounds of Rh, Ir, Pd, Pt or Au with oxygen or a halogen, so narrow a gap in r²SCAN was typically 45 to 65% narrower than HSE06's, which may itself be too wide."]}, "run_times": {"this_property": ["r²SCAN relaxation in a fixed cell for the elastic constants, 13 runs (13 atoms, 336 k-points): from 29 s (4 steps) to 47 s (2 steps) on 16 vCPUs, summing to 8.2 min.", "r²SCAN single point for the elastic constants (13 atoms, 336 k-points): 12 s on 16 vCPUs (AMD EPYC).", "Together these used 2.2 vCPU-hours."]}}